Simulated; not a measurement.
{"material": "amorphous SiO₂/largely crystalline HfO₂ with an oxide layer of 75% B and 25% Ag", "family": "dipole layers between amorphous silica and largely crystalline hafnia", "design": {"dopant": "Ag", "codopant": "B", "share": 75}, "added_cations_1e14_per_cm2": {"Ag": 1.81, "B": 5.44}, "method": "Learned potentials made this structure. NEP89 quenched the two films, and PET-MAD relaxed them, and then, with every mass set to 25 u, melted the middle of the stack at 5000 K, held it at 3200 K for 4.5 ps, cooled it to 1400 K in 9 ps and then to 100 K, and relaxed it. r²SCAN at 500 eV (PAW, Γ point, dipole correction) then relaxed it for up to 12 steps, towards 0.12 eV/Å. Atoms tagged 0 stayed where the potentials put them, and those tagged 2 moved as one body. The undoped stacks' and crystalline oxides' values were calculated beforehand in the DFT code, with the same PAW files. A threshold shift is the vacuum step of a blank, which is the same stack with a layer of HfO₂, less this stack's.", "check_against_measurements": "This method missed its check: for six elements, differences between mean shifts were 0.32 V off, where 0.25 was allowed and predicting no change gives 0.44. That supports a large change's direction, and not its size. The other quantities are unchecked. No measured shift was compared for Ag. No measured shift was compared for B.", "limits": "There is no silicon channel, gate metal or fixed charge, and the layer was put at the interface by hand. The potentials have no explicit long-range electrostatics. PET-MAD's energies favour large dipoles more than r²SCAN's do, so it probably exaggerates differences between layers. The slab's free faces can set its gap. The melt's height is fixed by an assumed volume for each oxide, which the added thickness mostly repeats.", "note": "This is one small glass. Its step scatters from glass to glass by 0.6 to 1.2 V, depending on the layer, so only the mean of many is a prediction. A state's shares are as the DFT code divides it among the atoms, and another division would give other shares.", "zero_of_the_shifts": "The blank only adds HfO₂ to HfO₂, which should shift nothing, yet its vacuum step lies 0.26 ± 0.05 V from that of the stack with no layer, for an unknown cause. So the zero of these shifts is unsure by about that much, and those from the blank were mostly more negative than the measured ones.", "threshold_shift_of_all_cells_V": {"mean": -0.613, "standard_error": 0.095, "cells": 127, "mean_from_the_stack_with_no_layer": -0.352}, "r2SCAN": {"vacuum_step_hafnia_less_silica_eV": -0.427, "slab_gap_eV": 2.939, "highest_filled_state_shares": {"Si": 0.0, "O": 0.96, "Hf": 0.04, "B": 0.0, "Ag": 0.0}, "lowest_empty_state_shares": {"Si": 0.04, "O": 0.4, "Hf": 0.02, "B": 0.03, "Ag": 0.52}, "threshold_shift_V": -1.595, "largest_force_left_eV_per_angstrom": 0.107, "dopants": {"Ag": {"effective_coordination_number": 2.66, "oxygen_bond_angstrom": 2.286, "share_of_its_oxygens_on_Si": 0.67, "share_of_its_oxygens_on_Hf": 0.33}, "B": {"effective_coordination_number": 2.97, "oxygen_bond_angstrom": 1.371, "share_of_its_oxygens_on_Si": 0.25, "share_of_its_oxygens_on_Hf": 0.62}}, "Si_O_Si_bridges": 45, "oxygens_on_one_Si": 6, "O_O_bonds": 0}, "structure_from_the_learned_potentials": {"cell_angstrom": [10.5, 10.5, 29.0], "elements": "Si O Si O Si O Si Si O O O Si O Si O O O Si O O O O Si O Si O O O O Si O O O O O O Si Si Si Si Si O O O O O Si O O O O O O O O O Si O O O Si Si O O O Si O Si O O Si Si O O Hf Hf O O Hf O Hf O O O O Hf Hf O Hf O Hf O O Hf O O O O O Hf O Hf O O O O Hf O O O O Hf O O Hf O O Hf Hf O O Hf O Hf Hf O Hf O O O Hf O O O Hf O O O O O O Hf Hf O B O B O O O B O O O B B Ag O O Ag B O", "tags": "010100001111110111111101100110010010111010000111100000100001010011010010121221122121122112221112211121211111221211112211122212121221221222121222111111111111111111", "positions_angstrom": [[3.743, 9.258, 7.456], [4.382, 3.712, 11.286], [0.996, 9.025, 6.614], [4.01, 1.128, 10.623], [5.669, 6.847, 7.622], [3.729, 0.395, 7.669], [1.188, 6.043, 6.295], [9.689, 3.949, 6.063], [8.709, 9.136, 13.004], [10.444, 7.05, 12.329], [8.504, 3.971, 12.732], [8.727, 1.215, 9.513], [1.414, 7.452, 10.301], [1.321, 3.915, 11.021], [6.398, 7.084, 9.047], [3.973, 9.298, 11.807], [4.591, 2.688, 13.751], [7.519, 5.272, 12.523], [0.13, 4.486, 10.1], [8.982, 10.493, 10.576], [6.053, 4.825, 13.076], [0.876, 2.821, 12.151], [3.985, 4.706, 6.416], [8.426, 1.25, 12.843], [1.122, 1.495, 13.074], [5.349, 4.508, 5.49], [6.988, 3.467, 7.324], [8.732, 2.507, 10.507], [2.583, 0.864, 12.747], [10.188, 5.199, 8.729], [9.614, 4.097, 7.691], [0.218, 0.23, 12.618], [8.946, 6.193, 9.013], [3.477, 3.138, 6.654], [1.87, 5.262, 11.771], [4.702, 2.614, 8.736], [5.349, 3.467, 12.551], [9.298, 7.607, 13.302], [3.892, 2.677, 10.139], [4.295, 1.884, 7.352], [8.083, 2.591, 11.99], [2.595, 9.152, 6.306], [4.532, 5.652, 7.666], [8.241, 4.316, 5.358], [0.747, 9.041, 8.225], [2.343, 3.159, 9.992], [1.446, 6.826, 11.789], [7.978, 8.034, 10.805], [8.046, 6.568, 13.334], [8.18, 1.117, 6.32], [0.695, 7.567, 5.947], [9.844, 1.242, 8.329], [0.072, 10.287, 6.126], [0.232, 5.026, 5.477], [1.828, 10.074, 10.481], [2.716, 5.594, 5.891], [6.854, 4.629, 6.172], [5.634, 1.477, 6.539], [7.288, 1.22, 8.73], [6.477, 2.503, 11.913], [9.772, 1.103, 6.678], [9.195, 10.473, 12.197], [5.046, 8.304, 7.119], [3.22, 8.6, 8.849], [7.368, 5.482, 10.936], [7.73, 6.738, 9.942], [6.85, 6.189, 6.682], [1.741, 8.791, 9.476], [0.929, 5.877, 7.906], [10.278, 2.436, 5.879], [3.055, 0.109, 11.4], [7.044, 1.832, 7.234], [0.629, 9.401, 17.776], [3.043, 3.087, 21.629], [0.773, 10.158, 19.576], [1.794, 6.579, 23.216], [5.897, 4.834, 23.64], [8.502, 9.369, 16.708], [4.243, 6.59, 19.43], [0.648, 4.83, 23.642], [1.795, 3.082, 23.216], [4.356, 8.518, 19.917], [8.292, 3.081, 21.63], [4.66, 1.539, 19.994], [7.026, 5.254, 16.821], [9.706, 8.33, 22.112], [7.044, 3.082, 23.216], [5.807, 3.622, 18.415], [3.373, 3.076, 19.142], [0.65, 8.33, 23.636], [4.457, 8.334, 22.111], [5.571, 10.083, 21.826], [4.182, 4.728, 20.029], [5.032, 4.64, 16.482], [8.18, 2.918, 18.358], [0.649, 1.332, 23.639], [8.291, 6.585, 21.629], [6.392, 10.24, 18.487], [8.894, 7.306, 18.123], [4.187, 7.616, 15.839], [3.09, 4.835, 23.588], [7.359, 4.888, 18.629], [0.32, 6.578, 21.826], [10.317, 8.373, 20.081], [1.459, 3.582, 19.224], [2.212, 7.456, 16.44], [4.251, 10.356, 19.076], [6.396, 6.733, 19.12], [0.322, 3.082, 21.826], [3.041, 10.081, 21.628], [6.112, 8.142, 16.299], [9.707, 4.83, 22.113], [9.458, 4.852, 19.614], [4.496, 1.287, 17.503], [7.048, 8.355, 17.961], [3.439, 3.823, 17.329], [8.341, 1.335, 23.587], [1.793, 10.08, 23.213], [10.163, 8.136, 16.645], [2.393, 0.644, 19.093], [4.423, 5.837, 15.062], [9.707, 1.332, 22.112], [5.899, 1.332, 23.641], [7.043, 6.583, 23.215], [6.57, 1.801, 17.706], [3.091, 8.332, 23.586], [10.485, 6.555, 19.363], [3.091, 1.334, 23.581], [4.41, 6.403, 17.519], [8.338, 4.833, 23.584], [4.457, 4.833, 22.112], [9.908, 0.374, 15.604], [8.342, 8.332, 23.588], [8.291, 10.084, 21.63], [10.219, 2.878, 18.714], [5.57, 3.082, 21.827], [3.042, 6.582, 21.629], [5.9, 8.335, 23.639], [7.723, 1.062, 16.278], [0.318, 10.081, 21.826], [3.902, 9.65, 16.915], [4.459, 1.332, 22.11], [7.045, 10.082, 23.217], [5.57, 6.584, 21.825], [0.161, 1.544, 15.725], [10.07, 1.206, 19.799], [3.589, 8.435, 12.866], [4.297, 8.507, 13.993], [4.436, 0.812, 15.183], [2.51, 7.618, 12.726], [4.234, 0.387, 16.475], [0.142, 2.253, 16.878], [2.132, 6.73, 18.844], [5.744, 2.735, 15.826], [8.685, 0.145, 16.199], [4.943, 2.077, 14.924], [6.578, 8.988, 14.052], [0.943, 1.886, 14.638], [0.465, 6.292, 17.366], [6.068, 8.853, 11.169], [1.783, 6.762, 17.495], [9.931, 7.721, 14.765]]}, "structure_after_r2SCAN": {"cell_angstrom": [10.5, 10.5, 29.0], "elements": "Si O Si O Si O Si Si O O O Si O Si O O O Si O O O O Si O Si O O O O Si O O O O O O Si Si Si Si Si O O O O O Si O O O O O O O O O Si O O O Si Si O O O Si O Si O O Si Si O O Hf Hf O O Hf O Hf O O O O Hf Hf O Hf O Hf O O Hf O O O O O Hf O Hf O O O O Hf O O O O Hf O O Hf O O Hf Hf O O Hf O Hf Hf O Hf O O O Hf O O O Hf O O O O O O Hf Hf O B O B O O O B O O O B B Ag O O Ag B O", "tags": "010100001111110111111101100110010010111010000111100000100001010011010010121221122121122112221112211121211111221211112211122212121221221222121222111111111111111111", "positions_angstrom": [[3.743, 9.258, 7.456], [4.421, 3.703, 11.292], [0.996, 9.025, 6.614], [4.031, 1.127, 10.622], [5.669, 6.847, 7.622], [3.729, 0.395, 7.669], [1.188, 6.043, 6.295], [9.689, 3.949, 6.063], [8.735, 9.154, 12.988], [10.44, 7.044, 12.31], [8.551, 4.014, 12.703], [8.729, 1.226, 9.513], [1.41, 7.461, 10.297], [1.336, 3.926, 11.02], [6.398, 7.084, 9.047], [3.99, 9.298, 11.81], [4.666, 2.654, 13.744], [7.544, 5.299, 12.53], [0.145, 4.488, 10.093], [8.981, 10.516, 10.583], [6.091, 4.82, 13.084], [0.892, 2.825, 12.14], [3.985, 4.706, 6.416], [8.495, 1.297, 12.84], [1.146, 1.502, 13.07], [5.349, 4.508, 5.49], [6.988, 3.467, 7.324], [8.761, 2.532, 10.483], [2.608, 0.874, 12.744], [10.188, 5.199, 8.729], [9.614, 4.097, 7.691], [0.255, 0.231, 12.601], [8.946, 6.193, 9.013], [3.477, 3.138, 6.654], [1.884, 5.274, 11.762], [4.702, 2.614, 8.736], [5.397, 3.459, 12.551], [9.324, 7.631, 13.305], [3.91, 2.679, 10.148], [4.295, 1.884, 7.352], [8.136, 2.624, 11.977], [2.595, 9.152, 6.306], [4.532, 5.652, 7.666], [8.241, 4.316, 5.358], [0.747, 9.041, 8.225], [2.367, 3.172, 9.999], [1.447, 6.836, 11.787], [7.993, 8.065, 10.774], [8.058, 6.602, 13.338], [8.18, 1.117, 6.32], [0.695, 7.567, 5.947], [9.844, 1.242, 8.329], [0.072, 10.287, 6.126], [0.232, 5.026, 5.477], [1.848, 10.086, 10.474], [2.716, 5.594, 5.891], [6.854, 4.629, 6.172], [5.634, 1.477, 6.539], [7.288, 1.22, 8.73], [6.533, 2.518, 11.895], [9.772, 1.103, 6.678], [9.224, 10.496, 12.199], [5.046, 8.304, 7.119], [3.22, 8.6, 8.849], [7.363, 5.523, 10.949], [7.732, 6.754, 9.937], [6.85, 6.189, 6.682], [1.745, 8.798, 9.48], [0.929, 5.877, 7.906], [10.278, 2.436, 5.879], [3.077, 0.11, 11.402], [7.044, 1.832, 7.234], [0.61, 9.438, 17.795], [3.077, 3.12, 21.627], [0.822, 10.182, 19.592], [1.828, 6.612, 23.214], [5.932, 4.867, 23.637], [8.526, 9.347, 16.66], [4.272, 6.612, 19.431], [0.682, 4.863, 23.64], [1.829, 3.114, 23.214], [4.389, 8.534, 19.92], [8.326, 3.114, 21.628], [4.705, 1.562, 19.981], [7.066, 5.254, 16.825], [9.74, 8.362, 22.109], [7.078, 3.115, 23.214], [5.839, 3.627, 18.423], [3.425, 3.1, 19.142], [0.684, 8.363, 23.634], [4.491, 8.366, 22.109], [5.606, 10.116, 21.824], [4.233, 4.755, 20.023], [5.07, 4.648, 16.49], [8.237, 2.952, 18.325], [0.684, 1.365, 23.636], [8.326, 6.618, 21.627], [6.445, 10.238, 18.482], [8.945, 7.332, 18.134], [4.208, 7.603, 15.848], [3.125, 4.868, 23.586], [7.394, 4.89, 18.634], [0.354, 6.611, 21.824], [10.365, 8.396, 20.088], [1.511, 3.616, 19.205], [2.218, 7.476, 16.444], [4.31, 10.368, 19.082], [6.421, 6.74, 19.098], [0.356, 3.115, 21.823], [3.075, 10.114, 21.626], [6.14, 8.115, 16.309], [9.741, 4.863, 22.11], [9.498, 4.871, 19.628], [4.571, 1.276, 17.489], [7.098, 8.355, 17.958], [3.482, 3.81, 17.319], [8.376, 1.368, 23.585], [1.827, 10.113, 23.211], [10.22, 8.147, 16.644], [2.447, 0.637, 19.07], [4.454, 5.834, 15.059], [9.741, 1.365, 22.11], [5.933, 1.365, 23.639], [7.077, 6.616, 23.212], [6.625, 1.81, 17.721], [3.126, 8.365, 23.584], [10.518, 6.578, 19.374], [3.125, 1.366, 23.579], [4.42, 6.4, 17.52], [8.372, 4.866, 23.582], [4.491, 4.866, 22.11], [9.939, 0.371, 15.587], [8.376, 8.365, 23.586], [8.325, 10.116, 21.628], [10.27, 2.907, 18.707], [5.605, 3.115, 21.825], [3.076, 6.615, 21.627], [5.934, 8.368, 23.636], [7.76, 1.054, 16.285], [0.352, 10.114, 21.824], [3.962, 9.64, 16.91], [4.493, 1.365, 22.108], [7.079, 10.115, 23.215], [5.605, 6.617, 21.822], [0.19, 1.542, 15.722], [10.139, 1.243, 19.794], [3.596, 8.434, 12.869], [4.316, 8.479, 13.986], [4.565, 0.776, 15.174], [2.497, 7.646, 12.72], [4.325, 0.367, 16.468], [0.177, 2.242, 16.877], [2.16, 6.756, 18.843], [5.805, 2.745, 15.824], [8.72, 0.136, 16.185], [5.034, 2.059, 14.926], [6.615, 8.975, 14.136], [0.962, 1.896, 14.627], [0.489, 6.286, 17.371], [6.116, 8.878, 11.245], [1.799, 6.765, 17.498], [9.98, 7.748, 14.75]]}, "run_times": ["melt and quench of 2 cells with the learned potential PET-MAD, 64 runs (162 atoms): 2,825 to 5,617 s each on 4 vCPUs (AMD EPYC, Intel Xeon).", "r²SCAN relaxation, 127 runs (162 atoms): 125 to 1,172 s each on 16 vCPUs (AMD EPYC, Intel Xeon).", "HSE06 single point, 4 runs (162 atoms): 470 to 717 s each on 16 vCPUs (AMD EPYC, Intel Xeon)."]}